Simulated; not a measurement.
{"formula": "InAlO3", "space_group": "P6_3/mmc", "property": "lattice thermal conductivity", "of": {"temperature_K": 600}, "method": {"name": "the phonons' Boltzmann equation with three-phonon, four-phonon and isotope scattering, and wave-like tunnelling between branches, on forces from r²SCAN", "program": "The DFT code, phono3py 4.13 and FourPhonon 1.3, with our own scripts for the force constants", "known_error": "In our test of r²SCAN near 300 K on 44 crystals that are bonded in three dimensions, it lay typically 13% above single crystals' measured values and 50% above polycrystals', and one in ten was off by a factor of 2."}, "notes": ["The crystal is taken as perfectly ordered, and any mixing of its elements on one kind of site, as in a solid solution, would usually lower the conductivity, and greatly if their masses differ widely.", "The conductivity is a mean over directions, for the perfect lattice as it is at 0 K, whether or not that survives to this temperature.", "The force constants were fitted to the forces in 68 randomly displaced supercells, with Born charges found by perturbation theory with r²SCAN.", "The strongest bonds set the cubic forces' share, which says little of a loosely held atom.", "The carriers' medians are weighted by the heat that each mode carries, and that of the free path needn't be the product of the other two. These medians follow whichever modes still carry the heat, so more scattering can raise them.", "Branches are counted from the lowest at each wavevector.", "The phonons' mesh has 1,125 wavevectors, and a listed mode's share of the heat is that of all its equivalent wavevectors together. The modes nearest Γ also stand for the longer waves that the mesh misses, so their shares, and those of the lowest frequencies, depend on the mesh.", "Tunnelling between branches is in the conductivity, and is left out of the shares of the heat and of the medians.", "The grains' walls are taken to scatter every phonon. The values by axis within one grain have the bulk crystal's tunnelling.", "An element's sites are numbered in the order in which the structure lists them.", "Wavevectors q are in the reciprocal axes of the conventional cell.", "The remaining notes are on the crystal's structure and ground state.", "The gap in r²SCAN is typically 20 to 30% too narrow, by our tests."], "values": {"conductivity_W_per_m_K": 13, "conductivity_by_axis_W_per_m_K": {"a": 13, "b": 13, "c": 12}, "isotopically_pure_conductivity_W_per_m_K": 13, "conductivity_in_100_nm_grains_W_per_m_K": 8.5, "conductivity_by_axis_within_one_100_nm_grain_W_per_m_K": {"a": 9.1, "b": 9.1, "c": 7.5}, "frequency_below_which_heat_is_carried_in_100_nm_grains_cm-1": {"50%": 138, "90%": 374}, "percent_of_heat_by_the_lowest_three_branches_in_100_nm_grains": 42, "lattice_thermal_diffusivity_mm2_per_s": 3.6, "isochoric_heat_capacity_MJ_per_m3_K": 3.48, "heat_carriers": {"median_free_path_nm": 32, "median_speed_km_per_s": 3.7, "median_lifetime_ps": 7.5, "percent_of_heat_capacity_that_carries_half_the_heat": 1.1}, "frequency_below_which_heat_is_carried_cm-1": {"50%": 95, "90%": 310}, "percent_of_heat_by_frequency_cm-1": {"0 to 50": 21, "50 to 100": 32, "100 to 150": 16, "150 to 200": 8, "200 to 250": 7, "250 to 300": 5, "300 to 350": 3, "350 to 400": 2, "400 to 450": 1, "over 450": 4}, "percent_of_heat_by_branch": {"1": 22, "2": 16, "3": 20, "4": 7, "5": 10, "6": 6, "7 to 30": 19}, "modes_that_carry_the_most_heat": [{"branch": 1, "at": "q = (1/15, 0, 0)", "equivalent_wavevectors": 6, "frequency_cm-1": 28, "speed_km_per_s": 3.5, "lifetime_ps": 120, "percent_of_heat": 5.0}, {"branch": 3, "at": "q = (1/15, 0, 1/5)", "equivalent_wavevectors": 12, "frequency_cm-1": 74, "speed_km_per_s": 7.2, "lifetime_ps": 18, "percent_of_heat": 5.0}, {"branch": 3, "at": "q = (1/15, 0, 0)", "equivalent_wavevectors": 6, "frequency_cm-1": 58, "speed_km_per_s": 7.1, "lifetime_ps": 28, "percent_of_heat": 4.7}, {"branch": 1, "at": "q = (1/15, 0, 1/5)", "equivalent_wavevectors": 12, "frequency_cm-1": 38, "speed_km_per_s": 4.0, "lifetime_ps": 47, "percent_of_heat": 4.0}, {"branch": 2, "at": "q = (1/15, 0, 0)", "equivalent_wavevectors": 6, "frequency_cm-1": 36, "speed_km_per_s": 4.4, "lifetime_ps": 48, "percent_of_heat": 3.1}, {"branch": 2, "at": "q = (1/15, 0, 1/5)", "equivalent_wavevectors": 12, "frequency_cm-1": 39, "speed_km_per_s": 3.9, "lifetime_ps": 35, "percent_of_heat": 2.9}, {"branch": 3, "at": "q = (0, 0, 1/5)", "equivalent_wavevectors": 2, "frequency_cm-1": 43, "speed_km_per_s": 7.5, "lifetime_ps": 43, "percent_of_heat": 1.9}, {"branch": 1, "at": "q = (0, 0, 1/5)", "equivalent_wavevectors": 2, "frequency_cm-1": 26, "speed_km_per_s": 4.6, "lifetime_ps": 92, "percent_of_heat": 1.5}], "heat_capacity_weighted_anharmonic_linewidth_percent_of_frequency": 2.4, "cubic_forces_at_classical_thermal_displacements_percent_of_harmonic": 20, "four_phonon_percent_of_heat_carrying_phonons_scattering": 6, "tunnelling_percent_of_conductivity": 4}, "structure": {"cell": {"a": 3.251, "c": 11.871}, "sites": [["In", "2a", 0, 0, 0], ["Al", "2c", "1/3", "2/3", 0.25], ["O", "2b", 0, 0, 0.25], ["O", "4f", "1/3", "2/3", 0.0917]], "relaxed_in": "r²SCAN", "starting_structure": "a calculated one from the Materials Project"}, "ground_state": {"method": "r²SCAN", "program": "dft", "energy_above_hull_meV_per_atom": 32, "magnetic_order": "none"}, "notes_on_the_results": {"notes": ["The conductivity would be 6% higher without four-phonon scattering, and unchanged in the relaxation-time approximation.", "Our own correction for the longest sound waves, which phono3py's mesh samples poorly, gives 12% of the conductivity.", "Tunnelling isn't calculated again for the mean values without four-phonon scattering, with one isotope of each element and in grains, but is held at 0.49 W/(m K).", "By the fitted force constants, the lowest optical mode at Γ is 97 cm⁻¹, moving the atoms mostly perpendicular to c, with 88% of its kinetic energy on In and 12% on O (12% on O2); and the lowest mode of the waves that double the cell, at A, is 62 cm⁻¹, moving the atoms mostly perpendicular to c, with 68% of its kinetic energy on In, 21% on O (15% on O2) and 11% on Al.", "A separate calculation of its harmonic spectrum, by frozen waves, found no imaginary mode at its own wavevectors.", "The remaining notes are on the crystal's structure and ground state.", "An estimate puts this formula's other structure higher. It rests on a stored DFT result in the DFT code's r²SCAN+rVV10, shifted by a fit to the scale of the DFT code's r²SCAN. Only the shift depends on a structure that a learned potential relaxed."]}, "run_times": {"this_property": ["Drawing of randomly displaced supercells: 1 s on 4 vCPUs (Intel Xeon).", "r²SCAN single point, 70 runs: from 7 s (30 atoms, 8 k-points) to 18 s (40 atoms, 12 k-points) on 4 vCPUs (AMD EPYC), summing to 14 min.", "r²SCAN single point, 2 runs (50 atoms, 12 k-points): 9 s each on 16 vCPUs (AMD EPYC).", "r²SCAN DFPT permittivity and Born charges with their ground state (10 atoms, 98 k-points, further k-points of its own for the field's response): 10 s on 4 vCPUs (AMD EPYC 9R45).", "phono3py and FourPhonon, phonon Boltzmann transport with three-phonon scattering and randomly sampled four-phonon processes, after a fit of force constants to given forces (10 atoms, 1,125 three-phonon q-points): 3.6 min on 16 vCPUs (Intel Xeon).", "Together these used 2.0 vCPU-hours."]}}